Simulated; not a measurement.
{"formula": "CsV3[BP2O8(OH)2]2·2H2O", "space_group": "C2/m", "property": "electronic permittivity and Born charges", "method": {"name": "HSE06 perturbation theory, with the ions held, on the structure from r²SCAN+U (U = 1 eV on V), in its magnetic order", "program": "dft", "known_error": "In our tests of HSE06 on 15 magnetic insulators, beside four in which it gave no value or didn't finish, the electronic permittivity was typically 6% from the measured one, and no crystal's mean error was much over 10%, except in two compounds of Eu, whose values were 20 and 51% too high, but no tested crystal was molecular or hydrogen-bonded."}, "notes": ["The indices and the reflectance, at normal incidence, hold well below the gap and above the vibrations, and the polarisability is by Clausius and Mossotti's relation. A single permittivity is a mean over directions, and the single index and the reflectance follow from the mean electronic permittivity. The principal indices are listed lowest first, and the birefringence is their spread.", "Tensors have x along a and y in the plane of a and b, and a Born tensor is that of the atom at its site's listed position, with a row for each direction of the field. An element's sites are numbered in the structure's order.", "The structure's stability wasn't tested in HSE06.", "The remaining notes are on the crystal's structure and ground state.", "In our tests on oxides, the gap in r²SCAN with a U missed measured ones by 0.5 eV on average, and was about as often too wide as too narrow.", "r²SCAN+U can choose the wrong magnetic order, or give one to a crystal that really has none."], "caution": "Some of these results are doubtful; see the notes after them.", "structure": {"cell": {"a": 9.56, "b": 18.523, "c": 5.04, "beta": 110.51}, "sites": [["Cs", "2a", 0, 0, 0], ["V", "2d", 0, 0.5, 0.5], ["V", "4e", 0.25, 0.25, 0], ["H", "8j", 0.0281, 0.248, 0.2559], ["H", "8j", 0.1389, 0.459, 0.0315], ["B", "4h", 0, 0.1652, 0.5], ["P", "8j", 0.2143, 0.3605, 0.4793], ["O", "4i", 0.3492, 0, 0.0817], ["O", "8j", 0.0509, 0.2117, 0.7528], ["O", "8j", 0.117, 0.4275, 0.3742], ["O", "8j", 0.1238, 0.1174, 0.5049], ["O", "8j", 0.16, 0.2992, 0.2645], ["O", "8j", 0.2162, 0.3398, 0.7729]], "relaxed_in": "r²SCAN+U (U = 1 eV on V)", "starting_structure": "a calculated one from the Materials Project"}, "values": {"electronic_permittivity": 2.78, "refractive_index": 1.67, "principal_refractive_indices": [1.655, 1.671, 1.678], "birefringence": 0.023, "reflectance_below_the_gap": 0.063, "electronic_polarisability_Å3_per_formula_unit": 37.2, "electronic_permittivity_tensor": [[2.75, 0, -0.02], [0, 2.82, 0], [-0.02, 0, 2.78]], "born_charges_e": [{"site": "Cs", "mean": 1.37, "tensor": [[1.33, 0, 0.09], [0, 1.51, 0], [0.07, 0, 1.27]]}, {"site": "V1", "mean": 3.73, "tensor": [[3.84, 0, -0.66], [0, 4.57, 0], [-0.17, 0, 2.77]]}, {"site": "V2", "mean": 3.55, "tensor": [[3.15, 0.39, 0.04], [-0.07, 3.26, -0.19], [0.16, -0.45, 4.25]]}, {"site": "H1", "mean": 0.73, "tensor": [[1.16, 0.67, 0], [0.49, 0.7, 0.04], [0.07, 0.12, 0.33]]}, {"site": "H2", "mean": 0.61, "tensor": [[0.43, 0.06, -0.15], [0.07, 0.61, -0.23], [-0.21, -0.31, 0.78]]}, {"site": "B", "mean": 2.58, "tensor": [[2.96, 0, 0.38], [0, 2.28, 0], [-0.05, 0, 2.5]]}, {"site": "P", "mean": 3.89, "tensor": [[3.72, -0.52, 0.06], [-0.5, 4.11, -0.63], [-0.11, 0.26, 3.84]]}, {"site": "O1", "mean": -1.1, "tensor": [[-0.86, 0, -0.06], [0, -0.95, 0], [-0.03, 0, -1.5]]}, {"site": "O2", "mean": -1.61, "tensor": [[-1.74, -0.01, -0.51], [0.07, -1.29, -0.42], [-0.46, -0.53, -1.79]]}, {"site": "O3", "mean": -1.99, "tensor": [[-1.86, 1.11, 0.07], [1.16, -2.76, 0.36], [0.12, 0.15, -1.34]]}, {"site": "O4", "mean": -1.77, "tensor": [[-2.85, 0.3, -0.14], [0.31, -1.39, 0], [-0.03, -0.07, -1.08]]}, {"site": "O5", "mean": -1.83, "tensor": [[-1.61, -0.02, 0.28], [0.02, -1.94, -0.73], [0.26, -0.95, -1.94]]}, {"site": "O6", "mean": -1.82, "tensor": [[-1.17, -0.12, 0.35], [-0.1, -1.86, 1.01], [0.34, 0.88, -2.43]]}]}, "ground_state": {"method": "r²SCAN+U", "program": "dft", "energy_above_hull_meV_per_atom": 0, "magnetic_order": "ferromagnetic", "kind_of_order_is_decided_in_this_method": false}, "notes_on_the_results": {"notes": ["Where the gap without exact exchange is narrow or closed, as it is here, HSE06's electronic permittivity can be far off.", "The remaining notes are on the crystal's structure and ground state.", "The magnetic order is undecided, since the lowest states are too close to rank with confidence.", "The gap depends on the order: in r²SCAN+U and on the same k-points, another state, with opposed spins and no net moment, has a gap that is 0.14 eV wider."]}, "run_times": {"this_property": ["HSE06 single point (40 atoms, 20 k-points, spin-polarised): 13 min on 16 vCPUs (Intel Xeon).", "HSE06 DFPT permittivity and Born charges with their ground state (40 atoms, 20 k-points, further k-points of its own for the field's response, spin-polarised): 11 min on 32 vCPUs (Intel Xeon).", "Together these used 9.2 vCPU-hours."]}}